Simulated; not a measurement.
{"formula": "BiI3", "space_group": "R-3", "property": "an insulator's gap by GW with its levels iterated, and r²SCAN's screening held", "method": {"name": "evGW₀, starting from the crystal as relaxed in r²SCAN+rVV10", "program": "VASP 6.6.1; our DFT code", "as_run": ["evGW₀, by VASP on top of our DFT code's G₀W₀, on the structure that r²SCAN+rVV10 relaxed in our DFT code, without spin–orbit coupling or phonons. The levels in G are iterated, while the orbitals and the screening stay r²SCAN's."], "by_quantity": ["band gap, least direct gap: evGW₀"], "in_general": "The quasiparticle levels are put back into the Green's function until they reproduce themselves, while the orbitals and the screening stay r²SCAN's. That suits s and p semiconductors, and fails where r²SCAN's bands are poor. Spin–orbit coupling and phonons are left out. On nine simple solids it missed measured gaps, with phonons' effect removed, by 0.1 eV on average and 0.4 at worst. Our DFT code calculates the first step and VASP the further cycles. Our own scripts extrapolate the first step in plane waves and k-points, add the cycles' change, and interpolate onto denser bands."}, "notes": ["evGW₀, by VASP on top of our DFT code's G₀W₀, on the structure that r²SCAN+rVV10 relaxed in our DFT code, without spin–orbit coupling or phonons. The levels in G are iterated, while the orbitals and the screening stay r²SCAN's."], "values": {"band_gap_by_evGW₀_in_eV": 3.73, "least_direct_gap_by_evGW₀_in_eV": 3.73}, "structure": {"cell": {"a": 7.55, "c": 20.871}, "sites": [["Bi", "6c", 0, 0, 0.1666], ["I", "18f", 0.0033, 0.3353, 0.9198]], "relaxed_in": "r²SCAN+rVV10", "starting_structure": "a measured one from the Crystallography Open Database"}, "notes_on_the_results": {"notes": ["Band gap by evGW₀: 3.73 eV, direct, at a point near k = (0, 0, 1). Other k-points, in another valley or along a flat band, lie so near an edge in energy that whether the gap is direct is too close to tell. Taken at face value, the valence band is 0.06 eV lower at a point near k = (0.29, 0, 1.25) than at a point near k = (0, 0, 1), and the conduction band is 0.08 eV higher at Γ than at a point near k = (0, 0, 1). Here k is in the reciprocal axes of the conventional cell.", "Between the two edge states r²SCAN gives a gap of 2.81 eV, one step of GW from it gives 3.59 and evGW₀ gives 3.72.", "One step keeps only the share Z of the correction, 0.76 at the top and 0.79 at the bottom, and iterating the levels restores part of the rest.", "Convergence: the first step is our DFT code's, extrapolated in its k-mesh and basis, with a remainder that is fitted to higher cutoffs in small cells. What the cycles add to it is VASP's, on 8 k-points with the screening cut off at 100 eV. The numerical error is about ±0.08 eV, its largest part from the first step's extrapolations.", "Spin–orbit coupling narrows r²SCAN's gap by 1.23 eV, which isn't included."], "on_the_method": {"caveats": ["The numerical error is about ±0.08 eV, its largest part from the first step's extrapolations."], "uncertainty_of_the_calculation": {"band gap": "0.08 eV"}}}, "run_times": {"this_calculation": ["Our DFT code, G₀W₀@r²SCAN quasiparticle energies with their ground state, 4 runs (8 atoms): from 7 s (1 k-point, 846 bands, 100 eV screening cutoff) to 23 s (2×2×2 k-mesh, 846 bands, 100 eV screening cutoff) on 4 vCPUs (AMD EPYC), summing to 61 s.", "Our DFT code, G₀W₀@r²SCAN quasiparticle energies with their ground state, 2 runs (8 atoms): 10 s (16 k-points, 846 bands, 100 eV screening cutoff) and 40 s (1 k-point, 3,343 bands, 260 eV screening cutoff) on 16 vCPUs.", "Our DFT code, r²SCAN+rVV10 single point with band energies (8 atoms, 3×3×3 k-mesh, bands at 2 k-points): 6 s on 4 vCPUs (AMD EPYC).", "Our DFT code, r²SCAN single point, 2 runs (8 atoms): 5 s (3×3×3 k-mesh) and 10 s (5×5×5 k-mesh) on 4 vCPUs (AMD EPYC).", "Our DFT code, r²SCAN single point with band energies, 4 runs (8 atoms, 3×3×3 k-mesh): from 5 s (bands at 4 k-points) to 12 s (bands at 52 k-points) on 4 vCPUs (AMD EPYC), summing to 37 s.", "Our DFT code, r²SCAN+SOC single point with band energies (8 atoms, 3×3×3 k-mesh, with a search for the band edges over many further k-points): 12 s on 16 vCPUs (AMD EPYC)."]}}